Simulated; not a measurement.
{"series": "Reduction of M(VI) with 5 × fluoride, at a net charge of −2, to M(V), with a proton for each electron", "what_changes": "the element M", "about": "These values are gathered from the members' own records, and the series may have further members that aren't given here. A pair of members is compared in the methods that have both. The methods disagree on it if two put it in opposite orders, each by more than any stated margin, and it's otherwise too close to tell if one is within that margin. Signs are counted likewise. A percentage is null where the mean size is within the margin. Agreement between methods doesn't show that they're right.", "quantities": [{"quantity": "standard potential against the hydrogen electrode, in V, with 12 outer waters", "methods_and_checks": ["Single points in def2-TZVPD and SMD water, with any CCSD(T) in a local approximation (DLPNO) and near its basis limit, on B3LYP-D4's structures and vibrations of the lowest forms that a learned potential proposed, at 25 °C. Any CCSD(T) has ωB97M-V's outer waters. All methods share their arrangements, which scatter by about 6 kJ/mol a solute, so small differences between members may be chance. Against 76 potentials that were measured, or follow from measured constants, ωB97M-V's values with 12 outer waters were 0.20 V off on average (34% of their mean size), with a mean error of +0.12. The other methods' average misses were: PBE0-D3(BJ) 0.19, r²SCAN-D4 0.31, CCSD(T) 0.08 (on 12). Between like-charged cases that differ only in the ion or the ligand, the 104 changes were off by 35% of their measured mean size, and 96% of the 83 of 0.2 V or more had the right sign. Within one oxidation state, the 46 changes were off by 14% of their measured mean size, and 100% of the 35 of 0.2 V or more had the right sign. The check of ωB97M-V, whose marks were 0.3 V, 50% and 85%, was passed."], "members": [{"member": "Mo", "note": "[MoOF₅(OH)]²⁻ + H⁺ + e⁻ ⇌ [MoOF₅]²⁻ + H₂O.", "ωB97M-V": 1.49, "PBE0-D3(BJ)": 1.46, "r²SCAN-D4": 0.85}, {"member": "W", "note": "[WOF₅(OH)]²⁻ + H⁺ + e⁻ ⇌ [WOF₅]²⁻ + H₂O.", "ωB97M-V": 0.37, "PBE0-D3(BJ)": 0.42, "r²SCAN-D4": -0.12}], "agreement": {"margin": 0.05, "all methods": {"on_each_member's_sign": {"agree": 1, "disagree": 1}, "on_each_pair's_order": {"agree": 1, "disagree": 0}}, "PBE0-D3(BJ) against ωB97M-V": {"on_each_member's_sign": {"agree": 2, "disagree": 0}, "on_each_pair's_order": {"agree": 1, "disagree": 0}, "mean_difference": 0.01, "mean_absolute_difference_as_percent_of_the_mean_size": 4.3, "mean_absolute_difference_in_changes_between_members_as_percent_of_their_mean_size": 7.1}, "r²SCAN-D4 against ωB97M-V": {"on_each_member's_sign": {"agree": 1, "disagree": 1}, "on_each_pair's_order": {"agree": 1, "disagree": 0}, "mean_difference": -0.565, "mean_absolute_difference_as_percent_of_the_mean_size": 60.8, "mean_absolute_difference_in_changes_between_members_as_percent_of_their_mean_size": 13.4}}}, {"quantity": "standard potential against the hydrogen electrode, in V, with no outer waters", "methods_and_checks": ["Single points in def2-TZVPD and SMD water, with any CCSD(T) in a local approximation (DLPNO) and near its basis limit, on B3LYP-D4's structures and vibrations of the lowest forms that a learned potential proposed, at 25 °C. Each species' form was chosen by ωB97M-V, allowing for outer waters, and so needn't be its lowest without them, or in another method. Against 76 potentials that were measured, or follow from measured constants, ωB97M-V's values with no outer waters were 0.47 V off on average (83% of their mean size), with a mean error of +0.43. The other methods' average misses were: PBE0-D3(BJ) 0.36, r²SCAN-D4 0.27, LC-ωPBE-D3(BJ) 0.44, CCSD(T) 0.29 (on 12). Between like-charged cases that differ only in the ion or the ligand, the 104 changes were off by 29% of their measured mean size, and 99% of the 83 of 0.2 V or more had the right sign. Within one oxidation state, the 46 changes were off by 18% of their measured mean size, and 100% of the 35 of 0.2 V or more had the right sign. The check of ωB97M-V, whose marks were 0.3 V, 50% and 85%, was missed."], "members": [{"member": "Mo", "note": "[MoOF₅(OH)]²⁻ + H⁺ + e⁻ ⇌ [MoOF₅]²⁻ + H₂O.", "ωB97M-V": 1.57, "PBE0-D3(BJ)": 1.45, "r²SCAN-D4": 0.87, "LC-ωPBE-D3(BJ)": 1.74}, {"member": "W", "note": "[WOF₅(OH)]²⁻ + H⁺ + e⁻ ⇌ [WOF₅]²⁻ + H₂O.", "ωB97M-V": 0.43, "PBE0-D3(BJ)": 0.36, "r²SCAN-D4": -0.08, "LC-ωPBE-D3(BJ)": 0.57}], "agreement": {"margin": 0.05, "all methods": {"on_each_member's_sign": {"agree": 1, "disagree": 1}, "on_each_pair's_order": {"agree": 1, "disagree": 0}}, "PBE0-D3(BJ) against ωB97M-V": {"on_each_member's_sign": {"agree": 2, "disagree": 0}, "on_each_pair's_order": {"agree": 1, "disagree": 0}, "mean_difference": -0.095, "mean_absolute_difference_as_percent_of_the_mean_size": 9.5, "mean_absolute_difference_in_changes_between_members_as_percent_of_their_mean_size": 4.4}, "r²SCAN-D4 against ωB97M-V": {"on_each_member's_sign": {"agree": 1, "disagree": 1}, "on_each_pair's_order": {"agree": 1, "disagree": 0}, "mean_difference": -0.605, "mean_absolute_difference_as_percent_of_the_mean_size": 60.5, "mean_absolute_difference_in_changes_between_members_as_percent_of_their_mean_size": 16.7}, "LC-ωPBE-D3(BJ) against ωB97M-V": {"on_each_member's_sign": {"agree": 2, "disagree": 0}, "on_each_pair's_order": {"agree": 1, "disagree": 0}, "mean_difference": 0.155, "mean_absolute_difference_as_percent_of_the_mean_size": 15.5, "mean_absolute_difference_in_changes_between_members_as_percent_of_their_mean_size": 2.6}}}]}